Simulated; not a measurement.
{"formula": "NbNiSb", "space_group": "Pnma", "property": "plasma frequency and Fermi velocity", "method": {"name": "r²SCAN", "program": "The DFT code and BoltzTraP2 26.3.1", "known_error": "In our tests on 28 metals, its plasma frequencies missed the measured ones by 13% in the median and were mostly too high, most of all in the magnets Fe and FeSn, at 1.7 and 2.6 times the measured."}, "notes": ["BoltzTraP2 interpolated the bands from 8712 irreducible k-points. The sums over the Fermi surface are at 300 K, without spin–orbit coupling. The plasma frequency is Drude's, unscreened. All electrons are taken to have one mean free path λ, which isn't calculated. Correlations that make electrons heavier are left out."], "structure": {"cell": {"a": 6.644, "b": 3.849, "c": 7.763}, "sites": [["Nb", "4c", 0.0032, 0.25, 0.1575], ["Ni", "4c", 0.1948, 0.25, 0.5984], ["Sb", "4c", 0.3145, 0.25, 0.8979]], "relaxed_in": "r²SCAN", "starting_structure": "a calculated one from the Alexandria database"}, "values": {"plasma_frequency_eV": 1.6, "rms_fermi_velocity_1e5_m_per_s": 4.07, "resistivity_times_mean_free_path_1e-16_ohm_m2": 80.9, "lowest_plasma_frequency_eV": 1.49, "highest_plasma_frequency_eV": 1.66, "resistivity_times_mean_free_path_along_best_axis_1e-16_ohm_m2": 76.9, "resistivity_times_mean_free_path_along_worst_axis_1e-16_ohm_m2": 86.4}, "ground_state": {"method": "r²SCAN", "program": "dft", "energy_above_hull_meV_per_atom": 90, "magnetic_order": "none"}, "notes_on_the_results": {"notes": ["The plasma frequency is 1.66 eV along c, 1.65 along a and 1.49 along b, with a root mean square of 1.60. On their own k-mesh, these sums have 0.098 states per eV and atom at the Fermi level.", "The resistivity times λ is 76.9 × 10⁻¹⁶ Ω m² along c, 80.1 along a and 86.4 along b, with a harmonic mean of 80.9."]}, "run_times": {"this_property": ["r²SCAN single point with band energies, 21 runs (12 atoms, 250 k-points): from 13 s (bands at 320 k-points) to 75 s (bands at 1,089 k-points) on 16 vCPUs, summing to 10 min.", "BoltzTraP2, band interpolation and Boltzmann transport, 4 runs (12 atoms): from 3 s (6 bands, 75 irreducible k-points) to 12 s (7 bands, 1,176 irreducible k-points) on 4 vCPUs (AMD EPYC), summing to 23 s.", "BoltzTraP2, band interpolation and Boltzmann transport, 2 runs (12 atoms, 7 bands): 39 s (3,213 irreducible k-points) and 4.0 min (8,712 irreducible k-points) on 32 vCPUs.", "Together these used 5.1 vCPU-hours."]}}